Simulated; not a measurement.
{"formula": "Sr2YTcO6", "space_group": "P2_1/c", "property": "refractive index and optical absorption", "method": {"name": "r²SCAN by independent particles, moved to HSE06's gap, without excitons, local fields, phonons or spin–orbit coupling", "program": "dft", "known_error": "Our tests don't cover a spectrum that fails its checks."}, "notes": ["Optical spectrum by independent particles, in the DFT code with r²SCAN, without excitons, local fields, phonons or spin–orbit coupling. Every transition is moved up by 1.37 eV, which makes the least direct gap 1.44 eV, as in HSE06. That is also its band gap.", "Coordinates of k are in the reciprocal axes of the conventional cell.", "The remaining notes are on the crystal's structure and ground state.", "r²SCAN can choose the wrong magnetic order, or give one to a crystal that really has none."], "caution": "Some of these results are doubtful; see the notes after them.", "values": {"refractive_index_at_589_nm": null, "onset_of_direct_absorption_at_1_per_μm_eV": null}, "structure": {"cell": {"a": 5.8, "b": 5.836, "c": 9.978, "beta": 125.41}, "sites": [["Sr", "4e", 0.26, 0.0331, 0.7498], ["Y", "2a", 0, 0, 0], ["Tc", "2d", 0.5, 0, 0.5], ["O", "4e", 0.1932, 0.0168, 0.2683], ["O", "4e", 0.2721, 0.7057, 0.0416], ["O", "4e", 0.3427, 0.2347, 0.041]], "relaxed_in": "r²SCAN", "starting_structure": "a calculated one from the Alexandria database"}, "ground_state": {"method": "r²SCAN", "program": "dft", "energy_above_hull_meV_per_atom": 0, "magnetic_order": "ferromagnetic", "kind_of_order_is_decided_in_this_method": false}, "notes_on_the_results": {"notes": ["The unshifted direct gap is under 0.15 eV. The dipoles grow as one over that gap, and a shift doesn't shrink them, so the absorption near the edge can be far too high. So none of the figures in these notes is given as a value.", "The transition across r²SCAN's least direct gap, at the zone-boundary point k = (0.5, 0.5, 0), is weak: its Kane energy 2|p|²/m is 0.02 eV, as a mean over polarisations. Both ends of the gap are degenerate there, and the Kane energy is for one state at one end, summed over those at the other. If their numbers differ, that one state is at the end with fewer. No transition at that point up to 3.0 eV higher has a mean Kane energy of 1 eV.", "Averaged over polarisations, absorption reaches 1 per μm (10⁴ cm⁻¹) at 1.44 eV, which is at the band gap of 1.44 eV, and 10 per μm at 1.63 eV. At 589 nm (2.10 eV) it is 43 per μm.", "The polarisations' onsets lie close together: their spread, from where one reaches 1 per μm to where all do, is 0.04 eV.", "Up to 8 eV, the mean ε₂, smoothed by 0.1 eV, has peaks of 22 at 1.8 eV and 4.1 at 5.5 eV.", "With the ions held, the mean permittivity is 7.14 in the static limit, for a long-wave index of 2.67 and a birefringence of 0.404. At 589 nm the mean refractive index is 0.43 (0.42 nearly perpendicular to the ab plane, 0.46 along b and 0.48 at 8° from a), with a birefringence of 0.064. That photon's energy lies above the direct gap, so the index there is the real part of a complex one, and can change fast with the wavelength. The mean index doesn't rise from 656 nm to 486, where it is 2.01 and 1.39, so it has no Abbe number.", "Sunlight (AM1.5G) offers 31.1 mA/cm² above the band gap of 1.44 eV, of which a film 500 nm thick on a mirror, with no reflection at its front, absorbs 24.3. With only the radiative loss of a perfect absorber with that gap, the film's efficiency would be 25.5%.", "The shift exceeds the gap that it corrects, so the strength of the absorption near the edge is uncertain. In a magnet one shift for all transitions is crude, and those within an ion's own shell, which colour many such crystals, are missing.", "HSE06 can hold up moments and open a false gap in a compound of a 4d or 5d metal that is really a metal, as many ruthenates and molybdates are.", "The remaining notes are on the crystal's structure and ground state.", "The magnetic order is undecided, since the lowest states are too close to rank with confidence.", "Without a U, the gap in r²SCAN of a compound with moments on an open d shell can be several times too narrow."]}, "run_times": {"this_property": ["HSE06 single point with band energies (20 atoms, 36 k-points, bands at 9 k-points, spin-polarised): 1.7 min on 16 vCPUs (Intel Xeon).", "r²SCAN single point with independent-particle optics (20 atoms, 360 k-points, 180-point k-mesh for the optics, 184 bands, k·p interpolation between the k-points, spin-polarised): 2.6 min on 16 vCPUs (Intel Xeon).", "r²SCAN single point with independent-particle optics (20 atoms, 360 k-points, 1 k-point for the optics, 64 empty bands, spin-polarised): 74 s on 16 vCPUs (AMD EPYC).", "Together these used 90 vCPU-minutes."]}}